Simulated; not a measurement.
{"formula": "C16H10F2N2", "space_group": "P2_1/c", "property": "effective masses", "method": {"name": "r²SCAN+rVV10 without spin–orbit coupling or phonons, as the bare bands' conductivity masses, averaged over each edge's carriers at 300 K", "program": "The DFT code and BoltzTraP2 26.3.1"}, "notes": ["A carrier's mass is the harmonic mean over directions.", "The distance to the next band is the least at one k-point, among the states within 0.1 eV of the edge.", "A density-of-states mass gives the effective density of states at 300 K, and can lie under the conductivity mass where a band isn't parabolic.", "Values are capped at 50 mₑ. A heavier mass is only rough, and the interpolation's noise can make it far too light.", "Coordinates of k are in the reciprocal axes of the conventional cell.", "The remaining notes are on the crystal's structure and ground state.", "In a crystal of molecules, the gap in r²SCAN+rVV10 was typically 35 to 45% narrower than by G₀W₀ in our tests."], "values": {"electron_mass_mₑ": 3.1, "electron_masses_by_direction_mₑ": {"at 9° from the normal to the bc plane": 2.2, "at 9° from c": 2.5, "along b": 9.2}, "electron_density_of_states_mass_mₑ": 2.8, "effective_density_of_conduction_states_at_300_K_per_cm3": 1.2e+20, "conduction_bottom_at": "zone-boundary point k = (0.5, 0, 0)", "distance_to_the_next_conduction_band_eV": 0.0, "hole_mass_mₑ": 3.9, "hole_masses_by_direction_mₑ": {"at 10° from a": 1.7, "at 10° from the normal to the ab plane": 6.6, "along b": "over 50"}, "hole_density_of_states_mass_mₑ": 6.5, "effective_density_of_valence_states_at_300_K_per_cm3": 4.2e+20, "valence_top_at": "zone-boundary point k = (0, 0.5, 0.5)", "distance_to_the_next_valence_band_eV": 0.0}, "structure": {"cell": {"a": 3.672, "b": 11.529, "c": 13.289, "beta": 92.41}, "sites": [["C", "4e", 0.0248, 0.1125, 0.0209], ["C", "4e", 0.0933, 0.5338, 0.4069], ["C", "4e", 0.1279, 0.0146, 0.726], ["C", "4e", 0.1811, 0.5663, 0.3038], ["C", "4e", 0.2026, 0.5124, 0.1275], ["C", "4e", 0.3168, 0.6744, 0.2768], ["C", "4e", 0.337, 0.6214, 0.1041], ["C", "4e", 0.3975, 0.7036, 0.1795], ["H", "4e", 0.0206, 0.0989, 0.7449], ["H", "4e", 0.0514, 0.2041, 0.0378], ["H", "4e", 0.1543, 0.0518, 0.5689], ["H", "4e", 0.3977, 0.6431, 0.0272], ["H", "4e", 0.511, 0.7119, 0.6633], ["N", "4e", 0.1168, 0.0793, 0.93], ["F", "4e", 0.385, 0.7447, 0.8496]], "relaxed_in": "r²SCAN+rVV10", "starting_structure": "a measured one from the Crystallography Open Database"}, "ground_state": {"method": "r²SCAN+rVV10", "program": "dft", "energy_above_hull_meV_per_atom": 303, "magnetic_order": "none"}, "notes_on_the_results": {"notes": ["Holes, whose edge lies at the zone-boundary point k = (0, 0.5, 0.5): 1.66 mₑ at 10° from a, 6.57 at 10° from the normal to the ab plane and 70 along b, with a harmonic mean of 3.91. Their density-of-states mass, with all bands and valleys, is 6.54 mₑ. Two bands meet at the edge, to within 5 meV.", "The remaining notes are on the crystal's structure and ground state.", "Its volume ends 7% smaller than in the measured structure from which it began. The calculation leaves out thermal and zero-point expansion."], "on_the_method": {"known_error": "We have no test on crystals of molecules or on bands as narrow as its electrons' and holes', whose masses depend strongly on the functional, and whose real carriers often hop as small polarons."}}, "run_times": {"this_property": ["r²SCAN+rVV10 single point with band energies, 6 runs (60 atoms, 20 k-points): from 7 s (bands at 1 k-point) to 78 s (bands at 320 k-points) on 16 vCPUs, summing to 3.1 min.", "BoltzTraP2, band interpolation and Boltzmann transport (60 atoms, 6 bands, 255 irreducible k-points): 3 s on 4 vCPUs (AMD EPYC).", "Together these used 50 vCPU-minutes."]}}